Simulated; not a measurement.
{"formula": "MgGeF6", "space_group": "P312", "property": "Bader charges", "method": {"name": "r²SCAN, with Bader's analysis of the density", "program": "our DFT code", "known_error": "In our tests on over 100 crystals, our DFT code's and VASP's mean charges of an element differed by 0.01 e in the median, and by about 0.3 e at most, in perchlorates, where our DFT code's match a calculation with all the electrons."}, "notes": ["A Bader charge is not an oxidation state: in a salt it's usually smaller, and in an alloy it also counts how the atoms share the space.", "Our own script averages the atoms' charges, and gives any maximum of the density on a bond between two like atoms of a non-metal or metalloid to those atoms.", "The remaining notes are on the crystal's structure and ground state.", "The gap of a halide in r²SCAN is typically 25 to 35% too narrow, by our tests."], "caution": "The crystal's structure or ground state is in some doubt; see the notes after the results.", "structure": {"cell": {"a": 4.762, "c": 4.491}, "sites": [["Mg", "1a", 0, 0, 0], ["Ge", "1d", "1/3", "2/3", 0.5], ["F", "6l", 0.0328, 0.3533, 0.2654]], "relaxed_in": "r²SCAN", "starting_structure": "a calculated one from the Alexandria database"}, "values": {"mean_charges_e": {"Mg": 1.81, "Ge": 2.83, "F": -0.77}, "mean_basin_volumes_Å3": {"Mg": 4.6, "Ge": 5.4, "F": 13.0}}, "ground_state": {"method": "r²SCAN", "program": "our DFT code", "energy_above_hull_meV_per_atom": 23, "magnetic_order": "none"}, "notes_on_the_results": {"notes": ["The remaining notes are on the crystal's structure and ground state.", "The crystal lies 23 meV per atom above another structure of this formula, one built by analogy with a form of MgSnF₆, in space group R-3."]}, "run_times": {"this_property": ["Our DFT code, r²SCAN single point with Bader charges (8 atoms, 576 k-points): 12 s on 4 vCPUs (AMD EPYC)."]}}